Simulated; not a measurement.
{"formula": "CaZrIr2", "space_group": "P4/mmm", "property": "orbital make-up of the electronic states", "method": {"name": "r²SCAN, with Löwdin's projections of the states", "program": "our DFT code", "known_error": "In our tests on 61 crystals, our DFT code and VASP agreed within 0.05 eV on a centre and 1 point on a share nine times in ten, but another choice of orbitals often changes a share by 10 to 60% of itself, and typically moves a centre by 0.1 eV, or by 0.3 for an early metal's d and 0.7 for a metal's p."}, "notes": ["Our DFT code projects the states on free atoms' orbitals, made orthogonal by Löwdin's method, and our own script averages over energy, so counts and shares are approximate.", "A shell's centre is the mean energy of the middle 80% of its filled states, over all its element's atoms, and its marks are the means around their 10% and 90% points. Its count includes its share of the bonds, so a formally empty shell has one too.", "Energies are from the Fermi level, and states are counted down to −12 eV, or −17 for Zr 4d. A shell may have gaps between its marks, so its centre is a mean and needn't be a level. Weight in a distant band can pull a mark far out, and the centre too.", "Densities of states are of both spins, and are converged to about 5%, except beside narrow peaks and in dips. Those at the Fermi level are averaged over about 0.1 eV, so beside a steep edge they take in its tail.", "The rest of the states lies in shells that aren't named, such as most elements' outer s, or in no orbital, as between the atoms. Most metals' empty p shells aren't projected on, so their neighbours' counts and shares take in part of that weight.", "The empty d shell of Ca is projected on for the shares, and not for the counts.", "The d shell of Ca is wide enough to take in part of the neighbours' states, so its weight at the Fermi level can be too high.", "These states are calculated without spin–orbit coupling, which would split Ir 5d."], "structure": {"cell": {"a": 3.243, "c": 7.16}, "sites": [["Ca", "1a", 0, 0, 0], ["Zr", "1b", 0, 0, 0.5], ["Ir", "2h", 0.5, 0.5, 0.2823]], "relaxed_in": "r²SCAN", "starting_structure": "a calculated one from the Alexandria database"}, "values": {"filled_shells": {"Zr 4d": {"electrons_per_atom": 3.0, "centre_eV": -3.37, "lower_mark_eV": -4.9, "upper_mark_eV": -1.1}, "Ir 5d": {"electrons_per_atom": 8.2, "centre_eV": -2.61, "lower_mark_eV": -4.2, "upper_mark_eV": -1.3}}, "states_at_the_fermi_level_per_eV_per_atom": 0.31, "mean_states_per_eV_per_atom_in_ranges_from_the_fermi_level": {"−1.5 to 0 eV": 0.62, "−0.3 to 0 eV": 0.34, "0 to 0.3 eV": 0.29, "0 to 1.5 eV": 0.54}, "shares_at_the_fermi_level_percent": {"Ir 5d": 49, "Zr 4d": 16, "Ca 3d": 10, "the rest": 25}, "states_at_the_fermi_level_per_eV_per_atom_of_its_element": {"Ca 3d": 0.12, "Zr 4d": 0.2, "Ir 5d": 0.31}}, "ground_state": {"method": "r²SCAN", "program": "our DFT code", "energy_above_hull_meV_per_atom": 11, "magnetic_order": "none"}, "notes_on_the_results": {"notes": ["Within 1.5 eV of the Fermi level the density of states, per eV and atom and averaged over about 0.1 eV, is highest (1.51) at the lower end of that range. Within 1.5 eV of the Fermi level it is lowest (0.28) at +0.25 eV."]}, "run_times": {"this_property": ["Our DFT code, r²SCAN single point with density of states, 2 runs (4 atoms, 605 k-points, 3,600-point k-mesh for the density of states): 17 s each on 4 vCPUs (AMD EPYC).", "Of these, the runs added for the analysis of the shells (methods run: r²SCAN) used 68 vCPU-seconds.", "Of these, the runs added for the analysis of the Fermi level (methods run: r²SCAN) used 68 vCPU-seconds.", "A calculation may also rest on runs that weren't added for it."]}}